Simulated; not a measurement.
{"formula": "Ru2MnGe", "space_group": "P4/mmm", "property": "electric field gradients and quadrupole couplings", "method": {"name": "r²SCAN", "program": "dft", "known_error": "In our tests on 74 crystals, none a known magnet or with a U, 83 quadrupole couplings lay typically 10% from the measured ones, but small ones can be far off, and in four salts with nearly degenerate d orbitals Fe's Mössbauer splittings were mostly 1.6 to 3 times too large."}, "notes": ["The gradients are for atoms at rest. Vzz is the tensor's principal value of largest size. A coupling is the size of eQVzz/h, for the isotope's tabulated quadrupole moment Q (Stone, IAEA, INDC(NDS)-0833, 2021).", "The gradients are those of the magnetic state, whose order, uneven filling of the orbitals or slight distortion can give a site a gradient or an asymmetry that the structure's symmetry forbids. Where it makes a site's atoms differ, the largest is given. An NQR line leaves out the hyperfine field of that order, which would split it.", "The remaining notes are on the crystal's structure and ground state.", "r²SCAN can give a metal moments that are too large, or that the real one lacks, and can choose the wrong order."], "caution": "Some of these results are doubtful; see the notes after them.", "values": {"sites": {"Ru": {"Vzz_1e21_V_per_m2": 2.42, "asymmetry": 0.43, "isotope": "101Ru", "quadrupole_coupling_size_MHz": 26.9, "highest_NQR_line_MHz": 7.81}, "Mn": {"Vzz_1e21_V_per_m2": -2.65, "asymmetry": 0.0, "Vzz_axis": "along c", "isotope": "55Mn", "quadrupole_coupling_size_MHz": 21.1, "highest_NQR_line_MHz": 6.34}, "Ge": {"Vzz_1e21_V_per_m2": 4.37, "asymmetry": 0.0, "isotope": "73Ge", "quadrupole_coupling_size_MHz": 20.7, "highest_NQR_line_MHz": 3.45}}}, "structure": {"cell": {"a": 4.208, "c": 3.011}, "sites": [["Ru", "2e", 0, 0.5, 0.5], ["Mn", "1a", 0, 0, 0], ["Ge", "1c", 0.5, 0.5, 0]], "relaxed_in": "r²SCAN", "starting_structure": "a calculated one from the Open Quantum Materials Database"}, "ground_state": {"method": "r²SCAN", "program": "dft", "energy_above_hull_meV_per_atom": 49, "magnetic_order": "ferromagnetic", "kind_of_order_is_decided_in_this_method": false}, "notes_on_the_results": {"notes": ["By Löwdin's projections, Mn's d orbitals hold 5.56 electrons, and dxy + dx²−y² − (dxz + dyz)/2 − dz² is −0.07, with z along the axis of Vzz. These counts move charge from anions to cations, so they compare only between sites with like neighbours, and to about 0.03 electron. A positive imbalance makes Vzz more positive, but uneven p orbitals, which aren't counted, often outweigh it.", "At Ru and Ge, a coarser mesh of k-points may change the gradient by up to a quarter, or by 0.04 × 10²¹ V/m² where it is small.", "The remaining notes are on the crystal's structure and ground state.", "The crystal lies 49 meV per atom above another structure of this formula, one from the Materials Project in space group Fm-3m.", "The magnetic order is undecided, since the lowest states are too close to rank with confidence."]}, "run_times": {"this_property": ["r²SCAN single point with electric field gradients, 2 runs (4 atoms, spin-polarised): 33 s (7,056 k-points) and 85 s (18,772 k-points) on 16 vCPUs (AMD EPYC).", "r²SCAN single point (4 atoms, 3,840 k-points, spin-polarised): 64 s on 4 vCPUs (AMD EPYC).", "Together these used 36 vCPU-minutes."]}}